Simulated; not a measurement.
{"formula": "SmCuCd", "space_group": "P-62m", "property": "electric field gradients and quadrupole couplings", "method": {"name": "r²SCAN", "program": "our DFT code", "known_error": "In our tests on 74 crystals, 83 quadrupole couplings of various elements lay typically 10% from the measured ones, and within 25% four times in five, though small ones can be far off."}, "notes": ["In our tests on five metals of lanthanides with 4f in the core, each relaxed in both codes, our DFT code's and VASP's gradients at atoms other than the lanthanide and Pt differed by up to a quarter, and small ones and their asymmetries by more.", "The remaining notes are on the crystal's structure and ground state.", "Sm is calculated as trivalent, with its 4f electrons held in the core, so their moment and levels are left out. Its PAW file is pslibrary's, regenerated with an added f projector that was set by agreement with VASP."], "caution": "Some of these results are doubtful; see the notes after them.", "structure": {"cell": {"a": 7.475, "c": 3.995}, "sites": [["Sm", "3f", 0.4137, 0, 0], ["Cu", "1a", 0, 0, 0], ["Cu", "2d", "1/3", "2/3", 0.5], ["Cd", "3g", 0.7543, 0, 0.5]], "relaxed_in": "r²SCAN", "starting_structure": "a calculated one from the Materials Project"}, "values": {"sites": null}, "ground_state": {"method": "r²SCAN", "program": "our DFT code", "energy_above_hull_meV_per_atom": 1, "magnetic_order_without_4f_moments": "none"}, "notes_on_the_results": {"notes": ["The gradients are for atoms at rest. Vzz is the tensor's principal value of largest size, in 10²¹ V/m², and η its asymmetry. C_Q is the size of eQVzz/h, for ⁶³Cu, which has spin 3/2 and Q = −220 mb (Stone, IAEA, INDC(NDS)-0833, 2021). A site's number counts its element's sites in the structure's order. None is given as a value, since a gradient at Cu didn't settle.", "The gradient at Cu1 didn't settle, since its Vzz of about −0.14 changes by 0.12 on a coarser mesh of k-points.", "At Cu2, Vzz = +3.64 along c and η = 0, so ⁶³Cu has C_Q = 19.4 MHz and its NQR line at 9.69 MHz.", "By Löwdin's projections, Cu2's d orbitals hold 9.72 electrons, and dxy + dx²−y² − (dxz + dyz)/2 − dz² is +0.02, with z along the axis of Vzz. These counts move charge from anions to cations, so they compare only between sites with like neighbours, and to about 0.03 electron. A positive imbalance makes Vzz more positive, but uneven p orbitals, which aren't counted, often outweigh it.", "Vzz at other sites: Sm −0.50, Cd +1.04. Vzz at Sm is unsure, since the 4f electrons are frozen as a round shell, which leaves out their own gradient.", "At another element's site that isn't called unsure, a coarser mesh of k-points may change the gradient by up to a quarter, or by 0.04 × 10²¹ V/m² where it is small."]}, "run_times": {"this_property": ["Our DFT code, r²SCAN single point with electric field gradients (9 atoms, 2,541 k-points): 35 s on 16 vCPUs (AMD EPYC).", "Our DFT code, r²SCAN single point with electric field gradients (9 atoms, 1,296 k-points): 94 s on 4 vCPUs (AMD EPYC).", "Our DFT code, r²SCAN single point (9 atoms, 637 k-points): 62 s on 4 vCPUs (AMD EPYC).", "Together these used 20 vCPU-minutes."]}}